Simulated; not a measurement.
{"formula": "GaAl4P5", "space_group": "Imm2", "property": "Seebeck coefficient against doping and temperature", "of": {"carriers": "holes"}, "method": {"name": "Boltzmann equation at a constant relaxation time, on HSE06's bands with spin–orbit coupling, as our own script fitted them to its levels and r²SCAN's", "program": "The DFT code and BoltzTraP2 26.3.1", "known_error": "In our only tests with gaps over 1 eV in r²SCAN, on three oxides and TiCoSb, whose gaps reach 2.2 eV, it fell short of all 14 measured coefficients, typically by a third. Our checks add no k-points between the lines that a note describes, so a value can occasionally be off by several times what they show, above all where many bands cross near an edge, as in a supercell."}, "notes": ["Each mass is that of one parabolic band with as many holes and the same conductivity or Seebeck coefficient.", "The values without an axis are for grains of all orientations side by side.", "While one sign of carrier conducts, the coefficient depends on how the relaxation time changes with energy, and not on its length. The second set of values has scattering in proportion to the density of states, which in doped crystals missed measurements by more, nearly always falling short, and sometimes had the wrong sign.", "The highest power factor is sought among the dopings of 10¹⁷ to 10²¹ per cm³ that give the coefficient the carriers' own sign, and leave the Fermi level within 0.5 eV of the gap.", "Doping only moves the Fermi level in the static crystal's bands, which is crude at 10²¹ per cm³. Phonon drag and polarons are left out, and whether the crystal can be so doped or so heated isn't calculated.", "The remaining notes are on the crystal's structure and ground state.", "The gap in r²SCAN is typically 20 to 30% too narrow, by our tests."], "structure": {"cell": {"a": 3.873, "b": 19.354, "c": 5.471}, "sites": [["Ga", "2a", 0, 0, 0], ["Al", "4d", 0, 0.1998, 0.0002], ["Al", "4d", 0, 0.4002, 0], ["P", "2b", 0, 0.5, 0.7497], ["P", "4d", 0, 0.0999, 0.7497], ["P", "4d", 0, 0.3, 0.7502]], "relaxed_in": "r²SCAN", "starting_structure": "a guess, made by putting other elements into another crystal's structure, and relaxing or resizing it with learned potentials"}, "values": {"net_doping_per_cm3": [1e+18, 1e+19, 1e+20, 1e+21], "seebeck_coefficient_microvolt_per_K": {"300 K": [572, 376, 192, 55], "600 K": [666, 468, 274, 102], "900 K": [717, 519, 322, 140]}, "seebeck_coefficient_with_scattering_by_density_of_states_microvolt_per_K": {"300 K": [490, 298, 139, 36], "600 K": [609, 412, 224, 72], "900 K": [666, 468, 274, 102]}, "seebeck_coefficient_by_axis_microvolt_per_K": {"a": {"300 K": [564, 368, 184, 52], "600 K": [657, 459, 265, 99], "900 K": [710, 512, 316, 138]}, "b": {"300 K": [581, 384, 200, 57], "600 K": [674, 476, 281, 102], "900 K": [722, 524, 327, 141]}, "c": {"300 K": [575, 378, 194, 58], "600 K": [670, 472, 278, 106], "900 K": [721, 523, 326, 142]}}, "conductivity_over_relaxation_time_1e18_per_ohm_m_s": {"300 K": [0.045, 0.45, 4.5, 45], "600 K": [0.045, 0.45, 4.5, 44], "900 K": [0.044, 0.44, 4.4, 43]}, "conductivity_over_relaxation_time_by_axis_1e18_per_ohm_m_s": {"a": {"300 K": [0.056, 0.56, 5.5, 48], "600 K": [0.052, 0.52, 5.2, 47], "900 K": [0.049, 0.49, 4.9, 46]}, "b": {"300 K": [0.036, 0.36, 3.7, 42], "600 K": [0.038, 0.38, 3.9, 40], "900 K": [0.039, 0.39, 3.9, 39]}, "c": {"300 K": [0.043, 0.43, 4.4, 45], "600 K": [0.044, 0.44, 4.4, 45], "900 K": [0.044, 0.44, 4.4, 44]}}, "fermi_level_below_the_valence_band_top_eV": {"300 K": [-0.09, -0.03, 0.04, 0.2], "600 K": [-0.26, -0.14, -0.01, 0.19], "900 K": [-0.44, -0.26, -0.07, 0.17]}, "conductivity_mass_in_electron_masses": {"300 K": [0.63, 0.63, 0.62, 0.63], "600 K": [0.63, 0.63, 0.63, 0.64], "900 K": [0.64, 0.64, 0.64, 0.66]}, "seebeck_mass_in_electron_masses": {"300 K": [1.8, 1.9, 1.9, 1.9], "600 K": [1.9, 1.9, 1.9, 1.9], "900 K": [1.9, 1.9, 1.9, 1.9]}, "highest_power_factor_over_relaxation_time_1e10_W_per_m_K2_s": {"300 K": 19, "600 K": 49, "900 K": 84}, "doping_at_that_power_factor_per_cm3": {"300 K": 3e+20, "600 K": 5e+20, "900 K": 9e+20}, "seebeck_coefficient_at_that_power_factor_microvolt_per_K": {"300 K": 126, "600 K": 143, "900 K": 146}, "gap_of_these_bands_eV": 2.25}, "ground_state": {"method": "r²SCAN", "program": "dft", "energy_above_hull_meV_per_atom": 2, "magnetic_order": "none"}, "notes_on_the_results": {"notes": ["The bands are r²SCAN's, corrected by a fit to HSE06's own levels at 57 k-points. Near the edges the fit misses a point that is left out of it by about 1 meV, on average.", "The bands have a gap of 2.25 eV, against a gap of 1.89 eV in r²SCAN with spin–orbit coupling.", "Within 0.3 eV of their top, the valence bands have maxima at Γ (one valley, shared by 2 bands), at Γ (one valley, 0.08 eV lower) and at the zone-boundary point k = (0, 1, 0) (one valley, 0.22 eV lower). Here k is in the reciprocal axes of the conventional cell. Valleys with a barrier of under 15 meV between them count as one. Where two bands cross, the interpolation can make the crossing look like a valley.", "The sums count the calculated bands' states within 1.2 eV of the band edges, with BoltzTraP2's limit on the Fermi function's argument (fd._FD_XMAX) set to 60. For the second set, our script finds the mean squared velocity at each energy in bins of 0.005 meV, on up to eight randomly shifted k-meshes.", "BoltzTraP2 interpolated the bands from 818 k-points that symmetry leaves distinct, and misses further points near the edges by about 1 meV. The crystal's lattice planes lie up to 9.7 Å apart, so each k-point near a band edge was put on a line of 16 across the zone, at right angles to those planes. As a check, the sums were repeated with lines of half as many, and with a Fourier series that is smoother from one line to the next, each time with other random shifts. That changes the given tables of Seebeck coefficients and conductivities by 2% or less, with a coefficient's size taken as at least 86 μV/K and at most 500."]}, "run_times": {"this_property": ["r²SCAN+SOC single point with band energies, 7 runs (10 atoms, 48 k-points): from 7 s (bands at 9 k-points) to 2.8 min (bands at 199 k-points) on 16 vCPUs, summing to 7.3 min.", "r²SCAN+SOC single point with band energies (10 atoms, 48 k-points, bands at 5 k-points): 18 s on 4 vCPUs (AMD EPYC).", "Gaussian-process model of a hybrid's correction to the bands, 3 runs: 2 to 3 s each on 4 vCPUs (Intel Xeon), summing to 8 s.", "HSE06+SOC single point with band energies, 2 runs (10 atoms, 25 k-points, light settings): 3.3 min (bands at 20 k-points) and 3.5 min (bands at 28 k-points) on 16 vCPUs (AMD EPYC).", "BoltzTraP2, band interpolation and Boltzmann transport, 3 runs (10 atoms, 20 bands): from 69 s to 98 s (both of those: 818 irreducible k-points) on 4 vCPUs (AMD EPYC), summing to 4.3 min.", "BoltzTraP2, band interpolation and search for valleys (10 atoms, 20 bands, 427 irreducible k-points): 36 s on 4 vCPUs (AMD EPYC).", "Together these used 4.1 vCPU-hours."]}}